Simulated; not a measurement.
{"formula": "Mg2GeO4", "space_group": "Imma", "property": "point defect", "of": {"defect": "Mg on Ge's site"}, "method": {"name": "HSE06 supercell at one k-point, with the atoms held where r²SCAN left them after a search in PBEsol, and corrected for its size", "program": "VASP 6.6.1, with our DFT code for the band gap and the permittivities, and pydefect 0.10.1 for the correction", "known_error": "This sort of defect wasn't checked systematically, but donors' levels deeper than 0.1 eV were 0.3 eV from measured ones on average, and anion vacancies' 0.5 eV; it binds localised holes less deeply than our study in r²SCAN, by up to 2 eV in the widest gaps."}, "notes": ["Charges from +2 to −2 were calculated, in a supercell of 84 atoms whose images lie 10.2 Å apart. There, at one mean-value k-point, away from Γ, VASP relaxed 19 defect structures with PBEsol, and then, with r²SCAN, the best at each charge that the defect held. A relaxation stops, often at its first step in the second functional, once it is predicted to gain under 4 meV more in the first or 8 meV in the second, and that gain is counted. One that runs out of steps may have up to 50 meV left. The size correction (after Kumagai and Oba) uses a static permittivity of 7.1 to 12.8 by axis.", "Each charge's spin was chosen at a k-point that splits degenerate levels, and in PBEsol unless another came close there, so a higher one may be the true one. Only the nearest neighbours are listed, so longer bonds may be left out.", "The remaining notes are on the crystal's structure and ground state.", "The gap in r²SCAN is typically 20 to 30% too narrow, by our tests."], "caution": "Some of these results are doubtful; see the notes after them.", "structure": {"cell": {"a": 5.891, "b": 5.871, "c": 8.355}, "sites": [["Mg", "4c", 0.25, 0.25, 0.25], ["Mg", "4e", 0, 0.25, 0.6396], ["Ge", "4a", 0, 0, 0], ["O", "8h", 0, 0.0141, 0.2208], ["O", "8i", 0.2221, 0.25, 0.0007]], "relaxed_in": "r²SCAN", "starting_structure": "a guess, made by putting other elements into another crystal's structure, and relaxing or resizing it with learned potentials"}, "values": {"host_band_gap_eV": 4.93, "stable_charges": [0, -1, -2], "transition_levels": [{"charges": "0/-1", "above_valence_band_eV": 1.2, "below_conduction_band_eV": 3.73}, {"charges": "-1/-2", "above_valence_band_eV": 1.77, "below_conduction_band_eV": 3.16}]}, "ground_state": {"method": "r²SCAN", "program": "our DFT code", "energy_above_hull_meV_per_atom": 52, "magnetic_order": "none"}, "notes_on_the_results": {"notes": ["VASP then ran HSE06 on three of the defect's structures and on the perfect cell, with the atoms held. Those are the states that were stable in r²SCAN or might become so, and the hybrid hasn't tested any other charge. The valence-band top is the perfect cell's highest level, moved by r²SCAN's step from its k-point to the true top, and the gap of 4.9 eV is HSE06's by our DFT code.", "As the Fermi level rises through the gap, the defect's charge goes from 0 to −1, then −2. (0/−1) lies 1.20 eV above the valence-band top and 3.73 eV below the conduction-band bottom. (−1/−2) lies 1.77 eV above the valence-band top and 3.16 eV below the conduction-band bottom. No positive state was found to be stable in the gap.", "Counting from the valence-band top, the study from r²SCAN's energies, in the same gap, has (0/−1) unsettled at 0.76 eV; (−1/−2) at 2.57 eV. That study's energy at a charge of −1 isn't plain r²SCAN's, whose self-interaction tends to spread a carrier. The trapped hole's energy is taken from its orbital, as calculated in the same structure without that carrier.", "At a charge of −2, it has 6 O at 2.00 to 2.12 Å, where Ge had 6 O at 1.85 to 1.97 Å. At a charge of −1, with one unpaired electron and 75% of the atoms' spin on one O, it has 6 O at 1.96 to 2.11 Å, where Ge had 6 O at 1.85 to 1.97 Å. At a charge of 0, with two unpaired electrons and 71% of the atoms' spin on two O, it has 6 O at 2.04 to 2.09 Å, where Ge had 6 O at 1.85 to 1.97 Å.", "With self-interaction taken out, the study in r²SCAN traps a hole 2.57 eV from the valence-band top, at a charge of −1. Methods can differ by half an eV or more on such a carrier, even on one structure.", "HSE06 often makes so wide a gap too narrow, by a few tenths of an eV or, in the widest, by over 2 eV, so levels may lie further from one edge or both than is given, and one just inside the true gap may be missed.", "The remaining notes are on the crystal's structure and ground state.", "The crystal lies 52 meV per atom above another structure of this formula, a measured one (COD 9010486) in space group Fd-3m."]}, "run_times": {"this_property": ["Our DFT code, r²SCAN single point (14 atoms, 72 k-points): 4 s on 4 vCPUs (AMD EPYC).", "Our DFT code, HSE06 single point with band energies (14 atoms, 48 k-points, bands at 2 k-points): 36 s on 16 vCPUs (AMD EPYC).", "Our DFT code, r²SCAN single point with band energies (14 atoms, 5×5×5 k-mesh, bands at 4 k-points): 5 s on 4 vCPUs (AMD EPYC).", "Our DFT code, r²SCAN DFPT Γ-point phonons, permittivity and Born charges with their ground state (14 atoms, 72 k-points, further k-points of its own for the field's response): 20 s on 16 vCPUs (AMD EPYC).", "pydefect, finite-size charge corrections, 27 runs: 1 to 3 s each on 4 vCPUs, summing to 56 s.", "Its runs, timed or not, include those on the perfect crystal, and the semilocal search for the defect's structures."]}}